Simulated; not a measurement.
{"formula": "GeSb2Te4", "space_group": "R3m", "property": "point defect", "of": {"defect": "Te vacancy", "site": ["Te", "3a", 0, 0, 0.1081]}, "method": {"name": "DD-RSH-CAM supercell at one k-point, with the atoms held where r²SCAN+rVV10 left them after a search in PBEsol, and corrected for its size", "program": "VASP 6.6.1, with our DFT code for the band gap and the permittivities, and pydefect 0.10.1 for the correction", "known_error": "Seven anion vacancies' levels were 0.2 eV from measured ones on average."}, "notes": ["Those differ slightly, which adds to the error of any difference between the runs, and can by itself fail a check.", "The remaining notes are on the crystal's structure and ground state.", "Without spin–orbit coupling, a narrow gap in r²SCAN+rVV10 of a compound of Sb, Te, Hg or Tl can be too wide as well as too narrow.", "With spin–orbit coupling a gap in r²SCAN+rVV10 is usually too narrow, so it needn't be nearer the real one than the gap without."], "caution": "Some of these results are doubtful; see the notes after them.", "values": {"host_band_gap_eV": 0.33, "stable_charges": null, "transition_levels": [{"charges": "+2/0", "above_valence_band_eV": null, "below_conduction_band_eV": null}]}, "structure": {"cell": {"a": 4.223, "c": 42.779}, "sites": [["Ge", "3a", 0, 0, 0], ["Sb", "3a", 0, 0, 0.2422], ["Sb", "3a", 0, 0, 0.4816], ["Te", "3a", 0, 0, 0.1081], ["Te", "3a", 0, 0, 0.3663], ["Te", "3a", 0, 0, 0.6164], ["Te", "3a", 0, 0, 0.8624]], "relaxed_in": "r²SCAN+rVV10", "starting_structure": "a calculated one from the Materials Project"}, "ground_state": {"method": "r²SCAN+rVV10", "program": "our DFT code", "energy_above_hull_meV_per_atom": 17, "magnetic_order": "none"}, "notes_on_the_results": {"notes": ["Charges from +2 to 0 were calculated, in a supercell of 49 atoms whose images lie 11.2 Å apart. There, at one mean-value k-point, away from Γ, VASP relaxed nine defect structures with PBEsol, and then, with r²SCAN+rVV10, the best at each charge that the defect held. A relaxation stops, often at its first step in the second functional, once it is predicted to gain under 4 meV more in the first or 8 meV in the second, and that gain is counted. One that runs out of steps may have up to 50 meV left. The size correction (after Kumagai and Oba) uses a static permittivity of 23 to 141 by axis, from our DFT code's perturbation theory with r²SCAN. That functional gives this crystal a direct gap of only 0.33 eV, so the permittivity is a rough one, from a coarse k-mesh that avoids the points of high symmetry. Of three sites it is on the one that is lowest at a charge of +2, by 0.16 and 0.25 eV in PBEsol. Its other charges were started only there, and on another site its levels may differ. Of the four sites that Te has, only three were calculated.", "VASP then ran DD-RSH-CAM on two of the defect's structures and on the perfect cell, with the atoms held. Those are the states that were stable in r²SCAN or might become so, and the hybrid hasn't tested any other charge. The valence-band top is the perfect cell's highest level, moved by r²SCAN's step from its k-point to the true top, and the gap of 0.3 eV is DD-RSH-CAM's by our DFT code. Spin–orbit coupling is left out, and may narrow that gap by up to a few tenths of an eV. DD-RSH-CAM's share of exact exchange falls from 100% at short range to 2% at long range, which is the inverse of the crystal's electronic permittivity, and is half way between at 0.4 Å.", "As the Fermi level rises through the gap, the defect's charge seems to go from +2 to 0. (+2/0) isn't settled: at a charge of +1, not every starting structure settled in the search for a distortion that traps its electron. Whatever that state's energy, the charges +2 and 0 cross 0.04 eV above the valence-band top and 0.28 eV below the conduction-band bottom. The charge of 0 may not be stable at all, since the state at a charge of +1 may lie lower. No negative state was found to be stable in the gap.", "Counting from the valence-band top, the study from r²SCAN+rVV10's energies, in HSE06's gap of 0.4 eV, has no level in the gap.", "At a charge of +2, its 3 nearest Sb (at first 2.98 Å away) move about 0.1 Å outwards. At a charge of 0, its 3 nearest Sb (at first 2.98 Å away) move by up to 0.1 Å outwards and 0.3 Å inwards.", "No run was made at a negative charge, since the search stops where PBEsol shows no level of the defect's own for more electrons, so such a state isn't ruled out. Not every starting structure settled in the search for a distortion that traps an electron at a charge of +2, so a lower state at a charge of +1 may have been missed.", "The study in r²SCAN has these doubts, which the hybrid hasn't tested. A separate search, for the crystal's doping limits, found this defect lower, with a formation energy at the valence-band top of 0.33 eV at a charge of −2 and −0.05 eV at −3, though perhaps on another site. So a stable charge or a level may be missing or wrong here.", "The remaining notes are on the crystal's structure and ground state.", "The crystal's relaxation moved far from the starting structure.", "Another structure of this formula, one from Alexandria in space group R-3m, lies 9 meV per atom below the crystal."]}, "run_times": {"this_property": ["Our DFT code, r²SCAN DFPT permittivity and Born charges with their ground state (7 atoms, 196 k-points, 3,136-point k-mesh for the density and further k-points of its own for the field's response): 3.6 min on 16 vCPUs (AMD EPYC).", "Our DFT code, RPA@r²SCAN dielectric matrix at one q-point with its ground state (7 atoms, 4 k-points, 919 empty bands, 150 eV screening cutoff): 15 s on 16 vCPUs (AMD EPYC).", "Our DFT code, DD-RSH-CAM single point (7 atoms, 100 k-points): 38 min on 16 vCPUs (AMD EPYC).", "Our DFT code, DD-RSH-CAM's screened stand-in single point with band energies, 5 runs (7 atoms, 100 k-points): from 48 min (bands at 5 k-points) to 83 min (bands at 19 k-points) on 16 vCPUs (AMD EPYC), summing to 5.7 h.", "Our DFT code, r²SCAN single point, 2 runs (7 atoms): 5 s (49 k-points) and 11 s (196 k-points) on 4 vCPUs (AMD EPYC).", "Our DFT code, r²SCAN single point with band energies, 7 runs (7 atoms): from 9 s (100 k-points, bands at 4 k-points) to 18 s (121 k-points, bands at 88 k-points) on 4 vCPUs (AMD EPYC), summing to 84 s.", "Our DFT code, HSE06 single point with band energies, 2 runs (7 atoms, 100 k-points): 30 min (bands at 3 k-points) and 34 min (bands at 5 k-points) on 16 vCPUs (AMD EPYC).", "Our DFT code, r²SCAN DFPT permittivity and Born charges with their ground state (7 atoms, 49 k-points): 7.0 min on 4 vCPUs (AMD EPYC).", "Our DFT code, r²SCAN DFPT Γ-point phonons with their ground state (7 atoms, 49 k-points): 7.3 min on 16 vCPUs (AMD EPYC).", "pydefect, finite-size charge corrections, 8 runs: 2 to 3 s each on 4 vCPUs, summing to 17 s.", "Its runs, timed or not, include those on the perfect crystal, and the semilocal search for the defect's structures."]}}